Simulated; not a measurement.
{"formula": "Ca3IrO6", "space_group": "R-3", "property": "core-level shift in X-ray photoemission", "of": {"line": "Ca 2p", "reference": "calcium, in space group 225"}, "method": {"name": "r²SCAN without spin–orbit coupling, with a core electron taken out of one atom in a supercell of 40 atoms, and the valence electrons relaxed (ΔSCF). Our own script subtracts the reference crystal's result", "program": "VASP 6.6.1, with our DFT code and pydefect 0.10.1 for a charged supercell's images", "known_error": "Our only tests on magnets were ten lines of Fe, Co, Ni, NiO, Co₃Sn₂S₂, CuBi₂O₄ and VN (to which r²SCAN gives moments), of which divalent Cu's lay 1.5 eV below the measured one, and the others from 0.7 below to 0.4 above, while in ionic oxides without moments most lines were about 1 eV too high."}, "notes": ["The hole leaves the supercell charged. The screening part includes a correction of +0.43 eV for its periodic images, with the electrons' permittivity of 5.3 to 6.2 that our DFT code gives in PBEsol+U.", "Counted from the valence band's top, as the known error's measurements of such crystals are too, a shift tells as much of that top as of the atom's charge. Counted from the Fermi level, as most spectra are, the line would lie higher by up to that top's real distance from the conduction band. The top is r²SCAN's, whose error differs between kinds of state, so a small shift between two crystals with unlike tops may be the functional's.", "A positive shift is a higher binding energy than the reference's. The initial-state part is from the level's depth in the ground state, and the screening part is positive where the hole is screened less well than in the reference. Satellites, vibrations and surfaces are left out.", "The level's depth is from the crystal's own cell, and the screening part from two runs of the supercell with the same settings, with the hole and without. There the hole's atom is a species of its own, and the others may have softer PAW files.", "The reference was calculated at its measured structure.", "The remaining notes are on the crystal's structure and ground state.", "With spin–orbit coupling a gap in r²SCAN is usually too narrow, so it needn't be nearer the real one than the gap without.", "The magnetic orders were compared without spin–orbit coupling, which is strong on Ir, and can change which is lowest.", "r²SCAN can choose the wrong magnetic order, or give one to a crystal that really has none."], "caution": "The crystal's structure or ground state is in some doubt; see the notes after the results.", "values": {"binding_energy_from_the_valence_band_top_eV": 343.92, "binding_energy_shift_eV": -2.28, "initial_state_part_eV": -4.52, "screening_part_eV": 2.24, "counted_from": "the valence band's top", "reference_counted_from": "the Fermi level"}, "structure": {"cell": {"a": 9.363, "c": 10.912}, "sites": [["Ca", "18f", 0.042, 0.2697, 0.204], ["Ir", "3a", 0, 0, 0], ["Ir", "3b", 0, 0, 0.5], ["O", "18f", 0.027, 0.1786, 0.8956], ["O", "18f", 0.027, 0.1861, 0.4034]], "relaxed_in": "r²SCAN", "starting_structure": "a calculated one from the Open Quantum Materials Database"}, "ground_state": {"method": "r²SCAN", "program": "our DFT code", "energy_above_hull_meV_per_atom": 0, "magnetic_order": "ferrimagnetic"}, "notes_on_the_results": {"notes": ["The spins were started in the crystal's ferrimagnetic order. The reference, calcium, is calculated with no moments allowed, so any shift includes what the moments themselves do.", "The remaining notes are on the crystal's structure and ground state.", "Its opposed Ir moments are equal, as in an antiferromagnet, and it counts as ferrimagnetic only because no symmetry relates their sites.", "Without a U, the gap in r²SCAN of a compound with moments on an open d shell can be several times too narrow."]}, "run_times": {"this_property": ["Our DFT code, PBEsol+U DFPT permittivity and Born charges with their ground state (20 atoms, 128 k-points, 128-point k-mesh for the field's response in a reduced basis, spin-polarised): 4.3 min on 16 vCPUs (AMD EPYC).", "pydefect, image-charge correction: 2 s on 4 vCPUs (Intel Xeon).", "Its runs, timed or not, include those on its reference."]}}